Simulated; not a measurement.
{"formula": "TaNiGe", "space_group": "P4/nmm", "property": "magnetic ground state among collinear orders", "method": {"name": "r²SCAN", "program": "dft", "known_error": "On metals of V to Ni other than oxides and halides in our tests, it told rightly whether a magnet has a net moment or is an antiferromagnet in 82 of 96, made strong magnets' net moments 14% too large on average, and gave moments to 13 of 22 that have no magnetic order. Its competing phases and elements may have used any of our builds. Put on one zero, their energies agreed within 0.13 meV per atom in nine of ten, but about one magnetic run in fifty ended in another state."}, "notes": ["The moments are spins alone, and a site's is that within a sphere whose radius is about 0.4 of its atom's shortest bond.", "The values with spin–orbit coupling rest on a further run, with no atom moved and the spins started along c. All the others leave it out.", "Plain r²SCAN's moments in the antiferromagnetic metals that we tested were about right where the measured ones are large, but 1 to 2 μB too high where those are about 2 μB or less. Plain r²SCAN also gives moments, small or large, to many metals that have no magnetic order."], "caution": "Some of these results are doubtful; see the notes after them.", "values": {"magnetic_order": "antiferromagnetic", "kind_of_order_is_decided_in_this_method": true, "net_moment_μB_per_formula_unit": 0.0, "site_moments_μB": {"Ta": [0.07, -0.07], "Ni": [0.4, -0.4]}, "with_spin_orbit": {"sizes_of_spin_moments_μB": {"Ni": 0.4}}, "without_it_on_the_same_k_points": {"sizes_of_spin_moments_μB": {"Ni": 0.4}}, "list_of_orders": [{"order": "the ground state's order (spins opposed in all of the Ni–Ni pairs at 6.53 Å)", "energy_meV_per_magnetic_atom": -7.7}, {"order": "parallel spins", "energy_meV_per_magnetic_atom": 0}, {"order": "no moments", "energy_meV_per_magnetic_atom": 12.4}]}, "structure": {"origin_choice": 2, "cell": {"a": 3.601, "c": 6.526}, "sites": [["Ta", "2c", 0.25, 0.25, 0.3603], ["Ni", "2a", 0.75, 0.25, 0], ["Ge", "2c", 0.25, 0.25, 0.7662]], "relaxed_in": "r²SCAN", "starting_structure": "a calculated one from the Alexandria database"}, "ground_state": {"method": "r²SCAN", "program": "dft", "energy_above_hull_meV_per_atom": 52}, "notes_on_the_results": {"notes": ["By their coarse meshes of k-points, the list's energies can be several meV off.", "The crystal lies 52 meV per atom above another structure of this formula, one from the Materials Project in space group Pnma.", "Spins are parallel out to 5.69 Å, and opposed in all of the Ni–Ni pairs at 6.53 Å and in all at 7.01 Å. The spins form alternating (001) layers, 6.5 Å apart. DFT often gives a metal weak moments that the real one lacks, so this one's may not be real.", "This is the lowest state found from ten collinear starts. The list's distances and energies, per Ni, are from rougher runs with fewer k-points, on the structure relaxed from parallel spins. With the full k-points, and relaxed only where that promised a gain, this state lies 10.9 meV per Ni below parallel spins. Relaxing this order promised next to no gain, so its structure is the one to which the parallel start relaxed."]}}